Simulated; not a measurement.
{"formula": "LaMgSn", "space_group": "P6_3/mmc", "property": "orbital make-up of the electronic states", "method": {"name": "r²SCAN, with Löwdin's projections of the states", "program": "our DFT code", "known_error": "In our tests on 61 crystals, our DFT code and VASP agreed within 0.05 eV on a centre and 1 point on a share nine times in ten, but another choice of orbitals often changes a share by 10 to 60% of itself, and typically moves a centre by 0.1 eV, or by 0.3 for an early metal's d and 0.7 for a metal's p."}, "notes": ["Our DFT code projects the states on free atoms' orbitals, made orthogonal by Löwdin's method, and our own script averages over energy, so counts and shares are approximate.", "A shell's centre is the mean energy of the middle 80% of its filled states, over all its element's atoms, and its marks are the means around their 10% and 90% points. Its count includes its share of the bonds, so a formally empty shell has one too.", "Energies are from the Fermi level, and states are counted down to −12 eV, or −17 for La 5d, Sn 5s and Sn 5p. A shell may have gaps between its marks, so its centre is a mean and needn't be a level. Weight in a distant band can pull a mark far out, and the centre too.", "Densities of states are of both spins, and are converged to about 5%, except beside narrow peaks and in dips. Those at the Fermi level are averaged over about 0.1 eV, so beside a steep edge they take in its tail.", "The rest of the states lies in shells that aren't named, such as most elements' outer s, or in no orbital, as between the atoms. Most metals' empty p shells aren't projected on, so their neighbours' counts and shares take in part of that weight.", "The d shell of La is wide enough to take in part of the neighbours' states, so its weight in the filled states and at the Fermi level can be too high.", "The f shell of La is empty in the free atom, so its count is mixed in from other states, and its weight in the filled states and at the Fermi level depends much on the projection.", "These states are calculated without spin–orbit coupling, which would split Sn 5p."], "caution": "The crystal's structure or ground state is in some doubt; see the notes after the results.", "values": {"filled_shells": {"La 5d": {"electrons_per_atom": 2.5, "centre_eV": -1.87, "lower_mark_eV": -5.6, "upper_mark_eV": -0.2}, "La 4f": {"electrons_per_atom": 0.1, "centre_eV": -1.47, "lower_mark_eV": -3.8, "upper_mark_eV": -0.1}, "Sn 5s": {"electrons_per_atom": 1.5, "centre_eV": -7.69, "lower_mark_eV": -8.2, "upper_mark_eV": -6.1}, "Sn 5p": {"electrons_per_atom": 3.4, "centre_eV": -2.3, "lower_mark_eV": -3.9, "upper_mark_eV": -1.3}}, "states_at_the_fermi_level_per_eV_per_atom": 0.6, "mean_states_per_eV_per_atom_in_ranges_from_the_fermi_level": {"−1.5 to 0 eV": 0.45, "−0.3 to 0 eV": 0.56, "0 to 0.3 eV": 0.53, "0 to 1.5 eV": 0.81}, "shares_at_the_fermi_level_percent": {"La 5d": 70, "Sn 5p": 8, "La 4f": 7, "the rest": 15}, "states_at_the_fermi_level_per_eV_per_atom_of_its_element": {"La 5d": 1.26, "La 4f": 0.12, "Sn 5s": 0.008, "Sn 5p": 0.14}}, "structure": {"cell": {"a": 4.984, "c": 7.768}, "sites": [["La", "2a", 0, 0, 0], ["Mg", "2c", "1/3", "2/3", 0.25], ["Sn", "2d", "1/3", "2/3", 0.75]], "relaxed_in": "r²SCAN", "starting_structure": "a calculated one from the Alexandria database"}, "ground_state": {"method": "r²SCAN", "program": "our DFT code", "energy_above_hull_meV_per_atom": 39, "magnetic_order": "ferromagnetic", "kind_of_order_is_decided_in_this_method": false}, "notes_on_the_results": {"notes": ["Within 1.5 eV of the Fermi level the density of states, per eV and atom and averaged over about 0.1 eV, is highest (1.74) at the upper end of that range. Within 1.5 eV of the Fermi level it is lowest (0.23) at −0.90 eV.", "The remaining notes are on the crystal's structure and ground state.", "The crystal lies 39 meV per atom above another structure of this formula, one built by analogy with a form of PrMgSn, in space group I4/mmm.", "The magnetic order is undecided, since the lowest states are too close to rank with confidence. DFT often gives a metal weak moments that the real one lacks, so this one's may not be real."]}, "run_times": {"this_property": ["Our DFT code, r²SCAN single point with density of states, 2 runs (6 atoms, 2,025-point k-mesh for the density of states, spin-polarised): 21 s (320 k-points) and 61 s (1,183 k-points) on 16 vCPUs (Intel Xeon)."]}}